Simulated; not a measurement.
{"title": "A matched pair for the selective deposition of HfO₂: HfCp₂Me₂, with pyridine as the inhibitor, on W(110) and on Si₃N₄", "precursor": "HfCp₂Me₂ [bis(cyclopentadienyl)dimethylhafnium]", "inhibitor": "pyridine", "co-reactant": "H₂O [water]", "series": ["Selective deposition: each precursor, after pyridine, on two surfaces. The first is bare W(110), and the second is amorphous Si₃N₄ with 4.3 NH₂ and 4.3 NH per nm²", "Selective deposition: HfCp₂Me₂ [bis(cyclopentadienyl)dimethylhafnium], after each inhibitor, on two surfaces. The first is bare W(110), and the second is amorphous Si₃N₄ with 4.3 NH₂ and 4.3 NH per nm²"], "method": "Plane-wave PAW DFT, on periodic slabs. Learned potentials quenched any glass and proposed the poses and paths, and r²SCAN+rVV10 refined the lowest, so it gives the structures, bond lengths and charges. The other functionals' energies are single points on those structures, with hybrids only where the slab has a gap. A lower pose or path may exist, and only a few sorts of first reaction were searched. On a layer those were up to three sorts at what is left of the surface, and one attack on the inhibitor.", "known_errors": "Such calculations failed our test of whether they predict a measured selectivity. A kinetic rule, which we fixed beforehand, turned their energies into a call of growth on one surface, on the other, or with no selectivity. It was right for 22 of 50 published cases (44%), where always saying “no selectivity” is right for 25. Of the 25 selective cases it got 6 and had 3 backwards, and it called 9 of the other 25 selective. Where all the functionals agreed it was right for 19 of 38. On 24 further cases it got 11, as does that same guess. This tests the slabs, the energies and that rule together, and says nothing of any one energy's accuracy. The simpler comparisons of rates that are given here weren't tested themselves, and neither they nor the methods' agreement should be read as a forecast of whether or where a film grows. Each surface is one small, ideal patch, which is taken to stay as it is. A rate is that of the most reactive site that was found, however scarce, so a face with few such sites can seem as reactive as one with many. Steps, grain boundaries, dirt, later reactions, the precursor's decomposition in the gas and the growth of nuclei are left out, so a ratio of first steps' rates isn't a film's selectivity. This method's transition states missed our check against measurements: r²SCAN+rVV10 put 18 of 19, mostly of small molecules on silicon and metals, lower against the gas than experiments do, and was off by 0.38 eV on average (76% of their mean size, or 3.7 decades in a rate at 250 °C), and rev-vdW-DF2 by 0.30 eV (59%). A second check judged r²SCAN+rVV10's mean errors by pass marks that we fixed beforehand. Its measurements are mostly of small molecules, and its desorptions mostly of weakly bound ones, near 200 K. The 55 free-energy barriers to desorption from metals were 22% off, mostly too high, which passes, but is no better than guessing one value for all (rev-vdW-DF2 was 30% off, mostly too low, and misses). Without Au and Ag r²SCAN+rVV10's error is 32%, which would miss. The 31 on bare oxides and graphite were 18% off, which passes (rev-vdW-DF2 was 29% off, and misses). The 20 prefactors of desorption were 1.5 decades off, mostly too high, which only just passes, but is no better than guessing one value for all. The 16 free-energy barriers to a first reaction on metals were 26% off, mostly too low, which misses (rev-vdW-DF2 was 26% off, mostly too low, and misses). The 14 free-energy barriers to a layer's decomposition on metals were 51% off, mostly too high, which misses, and is no better than guessing one value for all (rev-vdW-DF2 was 50% off, and misses). The worst was four times too high, in a perfect layer that left its fragments no free site, and 3 more layers gave no value. The 10 chances that a precursor reacts at a collision were 4.2 decades off, too high in 8, which misses, and is no better than guessing one value for all (rev-vdW-DF2 was 4.0 decades off, too high in 8, and misses). About half of those references are our estimates from the dose that saturates a face, whereas the calculation is for its best site. The 12 chances that H₂ or CH₄ reacts at a collision with a metal were 1.6 decades off, too high in 12, which passes (rev-vdW-DF2 was 1.0 decades off, too high in 10, and passes). The 43 full layers' densities were 27% off, which misses. On metals the outcome was right for 42 of 43 molecules that react on heating, and 18 of 27 that leave whole, which misses. Another 5 of its slowest cases hadn't ended. No rate was checked for a precursor of Mo, Ru or Hf, on a native oxide, or for any precursor on a layer. The Si₃N₄ slab isn't in its lowest form. The values here count from the slab as it was prepared, unless they say otherwise.", "definitions": "Energies are electronic ones, in eV, with no zero-point term. A binding energy, a top and a reaction energy count from the surface and the molecule apart, and are negative where they lie lower. A reaction's top is its highest saddle, or what stands in for one, and its products may lie higher still. Its barrier is that top above the whole molecule's bound state, as it's given. No barrier was searched between that state and the gas or a path's start, so the desorption barrier is taken as the binding's size. A reaction's values are those of the site where its path was followed, and its product may lie lower at another. A table of the fastest reaction's rates takes each method's own fastest at each temperature. But on a layer each reaction's way in from the gas was followed too, and gives the top where it's the harder step. A layer's loss counts from the intact layer, with any co-reactant apart. It's that of one of the better-held molecules, so a weaker one may go sooner, and the last ones later. A method that has no value for it is given r²SCAN+rVV10's in the fates. Those and the uptakes are a freshly dosed layer's, before any co-reactant. A star marks what is bound to the surface, and ·H a molecule or ligand that has taken up a hydrogen.", "rates": {"about": "Rates are by transition-state theory, from each named method's energies on r²SCAN+rVV10's structures, with a value for each temperature. The spread is the range of the methods' logarithms. rev-vdW-DF2 and optB88-vdW are close kin, so their agreement shows little. Gases are ideal, with their translation, rigid rotation, symmetry number and spin. Calculated vibrations are r²SCAN+rVV10's harmonic ones, of the whole molecule and of the surface's light atoms that it engages. A small imaginary one counts as real, and any under 50 cm⁻¹ is raised to that. Estimated vibrations come from a rule of ours, which turns a gas's rigid motions into soft vibrations and is fitted to calculated ones, so their prefactors are only typical ones. On 919 calculated states, most of them outside that fit, it misses the free energy's thermal part by 12% on average (about 13-fold in a rate at 280 °C), and by far more with bulky ligands, so it's shifted to match a like calculated state where there is one. For a bulky precursor that is bonded or reacting on an insulator's layer, that shift instead comes from fits of ours to how tightly its structure is held, made on about 4,000 calculated states. With each face left out in turn, they miss those states' thermal part by 5% on average (about threefold in a rate at 250 °C). They're less sure in the most crowded states, and at a top that is no saddle. On a conductor's layer the same fits are used, and are less sure, since they were made on insulators. They're corrected there by half of their mean miss on the clean face, for that precursor or else for others. Every site is taken to cover 0.2 nm², to match the calculated one, to ignore its neighbours and to trap each molecule that strikes it while it's empty. Desorption follows from that by detailed balance. “At once” marks a constant over kT/h, about 10¹³ s⁻¹, where this theory fails and no spread is given. A reaction's rate is how fast an unreacted site is converted for good, if that were its only reaction. A product can fall back until its by-product leaves, or until a further step uses it up, which is assumed to take a second. Only the time that a site spends unreacted is counted, so a rate can exceed that step's. A layer's group that leaves as a molecule counts as lost only once it's in the gas. An H atom that splits off an arriving molecule on a metal is assumed not to return. The rate includes the wait for a molecule, so it can't exceed the collisions, and methods that all reach that limit may still differ on the barrier. Tunnelling, other conformers and a weakly bound molecule's free gliding are left out, so the spread isn't the whole error. These are single steps on an ideal face, and not rates of growth.", "celsius": [150, 250, 350], "pressures_Pa": {"precursor": 10, "inhibitor": 100, "co-reactant": 100}}, "surfaces": {"W(110)": {"is": "bare W(110)", "work_function_eV": {"r²SCAN+rVV10": 4.99}}, "Si₃N₄": {"is": "amorphous Si₃N₄ with 4.3 NH₂ and 4.3 NH per nm²", "note": "This is one patch of 1.2 nm² of one glass, whose sites differ from each other and from other patches'. Its top has tetrahedra that share an edge, which may be unusually reactive.", "slab's_band_edges_from_the_vacuum_eV": {"r²SCAN+rVV10": {"highest_filled": -4.53, "lowest_empty": -0.76}, "HSE06-D3(BJ)": {"highest_filled": -5.15, "lowest_empty": -0.75}}}}, "precursor_on_the_clean_surfaces": {"Si₃N₄": {"cell": "1.16 nm², 105 atoms before the gas, 1×1 k-points and 510 eV", "whole_molecule": {"held_by": "no bond or hydrogen bond, going by distances", "shortest_distances_Å": {"its C to the face's H": 2.35}, "bader_charge_of_the_bound_molecule_e": 0.0, "binding_energy_eV": {"r²SCAN+rVV10": -0.86, "rev-vdW-DF2": -0.73, "optB88-vdW": -0.98, "HSE06-D3(BJ)": -0.98, "ωB97M-V": -0.98, "spread": "0.25 eV (29%)"}, "vibrations": "calculated", "desorption": {"log10_prefactor_per_second_at_250_C": 17.7, "log10_rate_constant_per_second": {"r²SCAN+rVV10": [8.7, 10.4, 11.6], "rev-vdW-DF2": [10.3, 11.7, 12.7], "optB88-vdW": [7.3, 9.3, 10.6], "HSE06-D3(BJ)": [7.3, 9.3, 10.6], "ωB97M-V": [7.4, 9.4, 10.7], "spread": [3.0, 2.1]}}}, "fastest_reaction_by_r²SCAN+rVV10_at_250_C": {"equation": "N–H* + HfCp₂Me₂ → N–Hf(C₅H₅)₂Me* + CH₄", "sort": "exchange of its Me with the face's N–H", "lengths_at_its_top_Å": {"N–H, parting": 1.29, "Hf–C, parting": 2.62, "H–C, forming": 1.43, "Hf–N, forming": 2.3}, "reaction_energy_with_the_by_product_in_the_gas_eV": {"r²SCAN+rVV10": -1.81, "rev-vdW-DF2": -1.7, "optB88-vdW": -1.92, "HSE06-D3(BJ)": -1.97, "ωB97M-V": -1.87, "spread": "0.27 eV (15%)"}, "desorption_barrier_of_the_by_product_eV": {"r²SCAN+rVV10": 0.2, "rev-vdW-DF2": 0.18, "optB88-vdW": 0.26, "HSE06-D3(BJ)": 0.21, "ωB97M-V": 0.22, "spread": "0.08 eV (40%)"}, "vibrations": "calculated", "log10_prefactor_per_second_at_250_C": 10.8}, "other_reactions": [{"equation": "N–H* + HfCp₂Me₂ → N–Hf(C₅H₅)Me₂* + CpH", "doubts": ["Its top is the highest structure on the lowest way through all that DFT's search calculated, and may be no true saddle."], "r²SCAN+rVV10": {"reaction_energy_with_the_by_product_in_the_gas_eV": 0.52, "the_same_with_the_product_settled_to_a_lower_form_which_the_rates_do_not_use_eV": 0.32}}]}}, "inhibitor_on_the_clean_surfaces": {"W(110)": {"cell": "1.13 nm², 64 atoms before the gas, 3×3 k-points and 510 eV", "whole_molecule": {"held_by": "1 bond between its N and the face's W and 9 bonds between its C and the face's W", "shortest_distances_Å": {"its N to the face's W": 2.08, "its C to the face's W": 2.19}, "its_most_stretched_bond": "N–C, by 6%", "bader_charge_of_the_bound_molecule_e": -1.25, "binding_energy_eV": {"r²SCAN+rVV10": -3.34, "rev-vdW-DF2": -2.88, "optB88-vdW": -2.62, "spread": "0.72 eV (22%)"}, "vibrations": "calculated", "desorption": {"log10_prefactor_per_second_at_250_C": 18.5, "log10_rate_constant_per_second": {"r²SCAN+rVV10": [-21.6, -13.9, -8.7], "rev-vdW-DF2": [-16.1, -9.5, -5.0], "optB88-vdW": [-12.9, -6.9, -2.9], "spread": [8.7, 7.0, 5.8]}}}, "fastest_reaction_by_r²SCAN+rVV10_at_250_C": {"equation": "pyridine → C₅H₄N* + H*, by C–H scission", "doubts": ["Some of these results are doubtful; see the notes after them."], "sort": "scission of one of its C–H bonds", "lengths_at_its_top_Å": {"C–H, parting": 1.65}, "bader_charge_of_the_gas's_atoms_at_its_end_e": -1.91, "vibrations": "calculated", "log10_prefactor_per_second_at_250_C": 13.5, "notes_on_the_results": {"doubts": ["By r²SCAN+rVV10 at 250 °C its H could return within a second, so its rate holds only if that H is carried off."]}}}, "Si₃N₄": {"cell": "1.16 nm², 105 atoms before the gas, 1×1 k-points and 510 eV", "whole_molecule": {"held_by": "1 bond between its N and the face's Si", "shortest_distances_Å": {"its N to the face's Si": 2.22}, "bader_charge_of_the_bound_molecule_e": 0.0, "binding_energy_eV": {"r²SCAN+rVV10": -0.68, "rev-vdW-DF2": -0.63, "optB88-vdW": -0.75, "HSE06-D3(BJ)": -0.72, "ωB97M-V": -0.72, "spread": "0.12 eV (18%)"}, "vibrations": "calculated", "desorption": {"log10_prefactor_per_second_at_250_C": 17.0, "log10_rate_constant_per_second": {"r²SCAN+rVV10": [10.3, 11.6, 12.4], "rev-vdW-DF2": [10.9, 12.1, 12.9], "optB88-vdW": [9.5, 10.9, 11.9], "HSE06-D3(BJ)": [9.8, 11.2, 12.1], "ωB97M-V": [9.8, 11.2, 12.1], "spread": [1.4, 1.2, 1.0]}}}, "reactions": "None was found, of the sorts that are searched."}}, "inhibitor_layers": {"W(110)": {"form": "a layer of C₅H₄N from pyridine, held by N–W and C–W bonds (pyridine → C₅H₄N* + ½ H₂)", "molecules_in_the_cell": 7, "molecules_per_nm2": 4.7, "height_Å": 5.1, "bonds_to_the_face": {"N–W": {"for_each_molecule": 1.6, "mean_Å": 2.21}, "C–W": {"for_each_molecule": 2.1, "mean_Å": 2.31}}, "share_of_the_face_hidden_from_above": 0.95, "widest_opening_from_above_Å": 1.1, "widest_opening_with_one_missing_Å": 2.1, "energy_of_adding_the_first_eV": {"r²SCAN+rVV10": -2.52, "rev-vdW-DF2": -2.24, "optB88-vdW": -2.05, "spread": "0.47 eV (19%)"}, "loss_by_H₂O": {"equation": "C₅H₄N* + H₂O → pyridine + OH*", "doubts": ["Some of these results are doubtful; see the notes after them."], "reaction_energy_with_the_by_product_in_the_gas_eV": {"r²SCAN+rVV10": 0.37, "rev-vdW-DF2": 0.43, "optB88-vdW": 0.53, "spread": "0.16 eV (43%)"}, "vibrations": "calculated", "notes_on_the_results": {"doubts": ["Its path passes through a minimum at -1.53 eV in r²SCAN+rVV10, and its rate includes the wait there, with another state's vibrations standing in for that minimum's.", "The layer is crowded, in that its weakest molecule gains 1.6 eV less than a lone one in r²SCAN+rVV10. Any one molecule's loss can relieve that, so a fast loss may only thin the layer."]}}}, "Si₃N₄": {"no_layer": "No layer was built, since by r²SCAN+rVV10 the whole molecule leaves within a second even at 100 °C, and no reaction that was found would leave a lasting product within an hour at 1 kPa and up to 400 °C."}}, "precursor_on_a_full_layer": {"W(110)": {"cell": "1.48 nm², with 154 atoms in the slab and its layer, 2×2 k-points and a cutoff of 510 eV", "not_searched": ["The clean face's reaction HfCp₂Me₂ → C₁₂H₁₅Hf* + H*, by C–H scission wasn't searched here."], "whole_molecule": {"held_by": "no bond or hydrogen bond, going by distances", "shortest_distances_Å": {"its C to an inhibitor's H": 2.48}, "height_of_its_Hf_above_the_undisturbed_layer's_highest_heavy_atom_Å": 3.6, "bader_charge_of_the_bound_molecule_e": 0.0, "binding_energy_eV": {"r²SCAN+rVV10": -0.69, "rev-vdW-DF2": -0.58, "optB88-vdW": -0.82, "spread": "0.24 eV (35%)"}, "vibrations": "estimated", "desorption": {"log10_prefactor_per_second_at_250_C": 17.8, "log10_rate_constant_per_second": {"r²SCAN+rVV10": [10.9, 12.2, "at once"], "rev-vdW-DF2": [12.2, "at once", "at once"], "optB88-vdW": [9.4, 11.0, 12.1], "spread": [2.8, null, null]}}}, "fastest_reaction_by_r²SCAN+rVV10_at_250_C": {"equation": "HfCp₂Me₂ → Hf(C₅H₅)₂Me* + Me*", "doubts": ["Its way in between the inhibitors wasn't followed all the way from the gas, and may have a higher point."], "sort": "scission of its Hf–Me bond", "lengths_at_its_top_Å": {"Hf–C, parting": 3.17}, "vibrations": "estimated", "log10_prefactor_per_second_at_250_C": 10.1, "notes_on_the_results": {"doubts": ["The search met a form of the layer that lies 0.26 eV below the one that it was given, and its energies count from that."]}}}}, "precursor_on_a_layer_with_one_molecule_missing": {"W(110)": {"cell": "1.48 nm², with 144 atoms in the slab and its layer, 2×2 k-points and a cutoff of 510 eV", "doubts": ["Some of these results are doubtful; see the notes after them."], "not_searched": ["The clean face's reaction HfCp₂Me₂ → C₁₂H₁₅Hf* + H*, by C–H scission wasn't searched here."], "whole_molecule": {"held_by": "no bond or hydrogen bond, going by distances", "shortest_distances_Å": {"its H to an inhibitor's H": 2.22}, "bader_charge_of_the_bound_molecule_e": -0.03, "binding_energy_eV": {"r²SCAN+rVV10": -0.87, "rev-vdW-DF2": -0.76, "optB88-vdW": -1.04, "spread": "0.28 eV (32%)"}, "vibrations": "estimated", "desorption": {"log10_prefactor_per_second_at_250_C": 17.8, "log10_rate_constant_per_second": {"r²SCAN+rVV10": [8.7, 10.5, 11.6], "rev-vdW-DF2": [10.1, 11.6, 12.6], "optB88-vdW": [6.7, 8.8, 10.3], "spread": [3.4, 2.8, 2.3]}}}, "other_reactions": [{"equation": "HfCp₂Me₂ → Hf(C₅H₅)₂Me* + Me*", "doubts": ["Some of these results are doubtful; see the notes after them."], "notes_on_the_results": {"doubts": ["Its saddle wasn't followed down to the reactants and the products.", "The search took the layer to a lower form. Relaxed alone in r²SCAN+rVV10, it lies 0.38 eV lower for the reaction's top and 0.38 eV lower for the products on the surface, and those energies count from it. No barrier to the layer's change was calculated."]}}], "notes_on_the_results": {"doubts": ["The search took the layer to a lower form. Relaxed alone in r²SCAN+rVV10, it lies 0.38 eV lower for the bound precursor, and that energy counts from it. No barrier to the layer's change was calculated."]}}}, "comparison": {"about": "These are calculated steps on ideal slabs, and no forecast of whether or where a film grows, even where the methods agree. A rule that we built on such steps called 22 of 50 published cases of selective deposition rightly (44%), where always saying “no selectivity” gets 25. What follows comes from the same states as the rates above. The precursor's uptake is how often an empty site gains it for at least a second. Where the bound molecule stays that long, every collision is assumed to count, less any that a calculated saddle before that state turns back. Otherwise it's the collisions times the chance of its likeliest reaction that leaves its central atom there. It has a range where a product can fall back or carry that atom off, or where the whole molecule, if it ignored its neighbours, would fill most sites but leaves within a second, as the further step that uses that state up takes a second or no time. Where r²SCAN+rVV10 has a by-product leave within that second, its calculated exit is the further step, and gives no range. By our own criterion the inhibitor stays where a lone molecule takes the layer's form within 100 s at 100 Pa, and then can't return to the gas within a second. A form that loses an H to a metal, or an acidic one to a bare metallic nitride's N or a metal's adsorbed O (whose hop to the metal is assumed), stays instead unless it's over 0.2 eV uphill in free energy, with that H adsorbed or gone as H₂ at 0.1 Pa, and always where we lack the H's energy. The layer is then taken to be complete, unless heat removes one of its molecules, or takes one over the top of a scission on a metal (other than a β hydrogen's), within a second, which may only thin it, and the precursor then has no rate. Nor has it where a form that wouldn't last crosses such a top, or loses one of two fragments other than H, sooner than it returns to the gas. Otherwise, where no form stays the surface is taken to be clean, though a few molecules may still break there, and where only another form does, whose layer wasn't calculated, the precursor has no rate. A layer is full by our own cut-off on what a further molecule gains, and a missing molecule's site is as it was before the inhibitor came. Further bonds, cross-links and reactions of a molecule's leftover ligands are left out, and only a few sorts of loss were searched. A form that has given off a by-product is assumed not to return, though on a hydroxylated oxide it might, by taking a neighbouring OH's proton.", "the_inhibitor's_fate": {"W(110)": {"note": "These leave out its decomposition, which has no calculated rate.", "r²SCAN+rVV10": ["stays unless it decomposes", "stays unless it decomposes", "stays unless it decomposes"], "rev-vdW-DF2": ["stays unless it decomposes", "stays unless it decomposes", "stays unless it decomposes"], "optB88-vdW": ["stays unless it decomposes", "stays unless it decomposes", "stays unless it decomposes"]}, "Si₃N₄": {"r²SCAN+rVV10": ["doesn't stay", "doesn't stay", "doesn't stay"], "rev-vdW-DF2": ["doesn't stay", "doesn't stay", "doesn't stay"], "optB88-vdW": ["doesn't stay", "doesn't stay", "doesn't stay"], "HSE06-D3(BJ)": ["doesn't stay", "doesn't stay", "doesn't stay"], "ωB97M-V": ["doesn't stay", "doesn't stay", "doesn't stay"]}}, "log10_of_the_precursor's_uptake_on_W(110)_over_that_on_Si₃N₄": {"without the inhibitor": {"r²SCAN+rVV10": [8.1, 7.9, 7.7], "rev-vdW-DF2": [9.5, 9.0, 8.7], "optB88-vdW": [7.0, 7.0, 7.0], "spread": [2.5, 2.0, 1.7]}}, "at_250_C": {"the inhibitor": "By r²SCAN+rVV10, on W(110) the inhibitor stays unless it decomposes, and on Si₃N₄ it doesn't stay. On W(110) H₂O removes a better-held molecule of the layer in about 10^1 s (C₅H₄N* + H₂O → pyridine + OH*, +0.4 eV), which may only thin it, as it's crowded. What that leaves can differ from the calculated gap. On W(110) no rate is given for the layer's loss by heat.", "without the inhibitor": "By r²SCAN+rVV10, on W(110) the precursor binds by 4.4 eV and stays, and is assumed to be taken up at every collision, which is an upper limit, as any barrier on its way in is left out. On W(110) its bound state already has a bond far longer than in the gas, and so is partly reacted. On Si₃N₄ the precursor is taken up by reacting (N–H* + HfCp₂Me₂ → N–Hf(C₅H₅)₂Me* + CH₄), at about 10^-4 s⁻¹. Its calculated uptake is at least tenfold faster on W(110) by all 3 methods."}}, "run_times": {"about": "Measured hours of all the calculations that this pair draws on, most of which other records share. A card is a GPU.", "programs": ["dft", "dft", "PET-MAD-S 1.6.0", "simple-dftd3 1.7"], "r²SCAN+rVV10": {"core_hours": 1263.38, "card_hours": 0.45}, "rev-vdW-DF2": {"core_hours": 157.16}, "optB88-vdW": {"core_hours": 160.04}, "HSE06-D3(BJ)": {"core_hours": 0.27, "card_hours": 0.07}, "ωB97M-V": {"core_hours": 0.73, "card_hours": 0.16}, "searches, and other runs": {"core_hours": 358.6, "card_hours": 0.21}}}